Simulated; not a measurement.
{"formula": "Rb4Cu3Br10", "space_group": "I4/mmm", "property": "relaxed structure and formation energy", "method": {"name": "r²SCAN+rVV10", "program": "dft", "known_error": "On compounds with a large volume per atom in our tests, it missed measured formation enthalpies by 0.06 eV per atom and volumes by 1.7% on average. Its competing phases and elements may have used any of our builds. Put on one zero, their energies agreed within 0.13 meV per atom in nine of ten, but about one magnetic run in fifty ended in another state."}, "notes": ["A learned potential took the relaxation's first steps, and DFT finished it. No distortion of lower symmetry was looked for, except any that an order of spins or orbitals brings, so the crystal may be unstable against one.", "The hull is built from a list of measured and predicted phases of these elements, in the same method. Most of those were relaxed by a learned potential and then loosely by DFT, which in a few left the potential's cell as it was.", "In our tests the cohesive energies of 22 transition metals missed by 0.4 eV per atom on average, and a compound carries its elements' errors in proportion.", "The states at the Fermi level are averaged over about 0.1 eV.", "A label such as Rb1 counts that element's sites, in the structure's order.", "The formation energy is relative to bcc Rb, fcc Cu and solid Br₂.", "Our list of phases has no other structure of this formula, so none was compared.", "Without a U, r²SCAN+rVV10 can turn an insulating oxide or halide with moments into a metal.", "r²SCAN+rVV10 can give a metal moments that are too large, or that the real one lacks, and can choose the wrong order."], "caution": "Some of these results are doubtful; see the notes after them.", "structure": {"cell": {"a": 5.096, "c": 37.082}, "sites": [["Rb", "4e", 0, 0, 0.2999], ["Rb", "4e", 0, 0, 0.4321], ["Cu", "2a", 0, 0, 0], ["Cu", "4e", 0, 0, 0.1393], ["Br", "4c", 0, 0.5, 0], ["Br", "4e", 0, 0, 0.0685], ["Br", "4e", 0, 0, 0.2081], ["Br", "8g", 0, 0.5, 0.136]], "relaxed_in": "r²SCAN+rVV10", "before_relaxation": {"source": "a calculated one from the Alexandria database", "space_group": "I4/mmm", "cell": {"a": 5.198, "c": 37.97}, "sites": [["Rb", "4e", 0, 0, 0.3], ["Rb", "4e", 0, 0, 0.4323], ["Cu", "2a", 0, 0, 0], ["Cu", "4e", 0, 0, 0.1391], ["Br", "4c", 0, 0.5, 0], ["Br", "4e", 0, 0, 0.0675], ["Br", "4e", 0, 0, 0.2072], ["Br", "8g", 0, 0.5, 0.1355]]}}, "values": {"formation_energy_eV_per_atom": -1.168, "energy_above_hull_meV_per_atom": 11, "cohesive_energy_eV_per_atom": 2.96, "band_gap_eV": 0.0, "states_at_fermi_level_per_eV_per_atom": 0.3, "unenhanced_sommerfeld_coefficient_mJ_per_K2_per_mol_of_atoms": 0.7, "density_g_per_cm3": 4.59, "volume_Å3_per_atom": 28.33, "magnetic_order": "ferrimagnetic", "kind_of_order_is_decided_in_this_method": false, "net_moment_μB_per_formula_unit": 0.43, "dimensions_of_bonding": 3, "is_polar": false, "nearest_neighbours_Å": {"Cu–Br": 2.54, "Rb–Br": 3.4}, "neighbours": {"Rb1": "9 Br (1 at 3.40, 4 at 3.48 and 4 at 3.62 Å)", "Rb2": "12 Br (4 at 3.58, 4 at 3.59 and 4 at 3.60 Å) [RbBr₁₂ cuboctahedron]", "Cu1 and Cu2": "6 Br at 2.54 to 2.63 Å [CuBr₆ octahedron]", "Br1, Br2 and Br4": "2 Cu at 2.54 to 2.63 Å (175 to 180° apart) and 4 Rb at 3.48 to 3.60 Å", "Br3": "1 Cu at 2.55 Å and 5 Rb (1 at 3.40 and 4 at 3.62 Å)"}, "lowest_mixture_of_other_formulas": [{"formula": "RbCuBr3", "space_group": "I4/mcm", "share_of_atoms": 0.882, "formation_energy_eV_per_atom": -1.071, "structure_is_from": "OQMD"}, {"formula": "RbBr", "space_group": "Pm-3m", "share_of_atoms": 0.118, "formation_energy_eV_per_atom": -1.985, "structure_is_from": "the Materials Project"}], "energy_above_that_mixture_meV_per_atom": 11}, "notes_on_the_results": {"notes": ["Through its 6 Br, Cu1 shares corners with 6 Cu (Cu–Br–Cu 180°). Through its 6 Br, Cu2 shares corners with 5 Cu (Cu–Br–Cu 175 to 180°). That count leaves out Rb.", "The RbBr in the mixture lies 3 meV per atom below its usual form, which is in space group Fm-3m (COD 9009737).", "The relaxed crystal is itself among the listed phases, one from Alexandria.", "The magnetic order is undecided, since the lowest states are too close to rank with confidence.", "Its electrons could fill whole bands, but these overlap the next by at least 1.57 eV."]}, "run_times": {"relaxation_and_ground_state": ["The learned potential PET-MAD, first guess at the structure, which DFT may not use (17 atoms): 14 s on 4 vCPUs (AMD EPYC).", "r²SCAN+rVV10 single point, 4 runs (17 atoms): from 8 s (81 k-points, light settings) to 22 s (25 k-points, spin-polarised) on 4 vCPUs, summing to 71 s.", "r²SCAN+rVV10 single point, 18 runs: from 7 s (17 atoms, 81 k-points, spin-polarised, light settings) to 51 s (34 atoms, 100 k-points, spin-polarised) on 16 vCPUs, summing to 4.6 min.", "r²SCAN+rVV10 relaxation (17 atoms, 81 k-points, spin-polarised, 8 steps): 23 s on 16 vCPUs (AMD EPYC).", "r²SCAN+rVV10 single point with band energies (17 atoms, 200 k-points, bands at 74 k-points, spin-polarised): 21 s on 16 vCPUs (AMD EPYC).", "Together these used 91 vCPU-minutes."]}}